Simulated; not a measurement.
{"formula": "ScCu2Si2", "space_group": "I4/mmm", "property": "relaxed structure and formation energy", "method": {"name": "r²SCAN", "program": "dft", "known_error": "On alloys and other crystals with few anions or none in our tests, it missed measured formation enthalpies by 0.05 eV per atom and volumes by 1.5% on average."}, "notes": ["A learned potential took the relaxation's first steps, and DFT finished it. No distortion of lower symmetry was looked for, except any that an order of spins or orbitals brings, so the crystal may be unstable against one.", "The hull is built from a list of measured and predicted phases of these elements, in the same method. Most of those were relaxed by a learned potential and then loosely by DFT, which in a few left the potential's cell as it was.", "In our tests the cohesive energies of 22 transition metals missed by 0.4 eV per atom on average, and a compound carries its elements' errors in proportion.", "The states at the Fermi level are averaged over about 0.1 eV.", "The formation energy is relative to hcp Sc (ferromagnetic in r²SCAN, unlike the real metal; the moments lower it by about 40 meV per atom), fcc Cu and diamond Si.", "Our list of phases has no other structure of this formula, so none was compared."], "values": {"formation_energy_eV_per_atom": -0.527, "energy_above_hull_meV_per_atom": 0, "cohesive_energy_eV_per_atom": 4.76, "band_gap_eV": 0.0, "states_at_fermi_level_per_eV_per_atom": 0.2, "unenhanced_sommerfeld_coefficient_mJ_per_K2_per_mol_of_atoms": 0.48, "density_g_per_cm3": 5.23, "volume_Å3_per_atom": 14.49, "magnetic_order": "none", "dimensions_of_bonding": 3, "is_polar": false, "nearest_neighbours_Å": {"Si–Si": 2.28, "Cu–Si": 2.34, "Sc–Si": 2.92}, "neighbours": {"Sc": "8 Si at 2.92 Å and 8 Cu at 3.15 Å", "Cu": "4 Si at 2.34 Å, 4 Cu at 2.69 Å and 4 Sc at 3.15 Å [distorted cuboctahedron]", "Si": "1 Si at 2.28 Å, 4 Cu at 2.34 Å and 4 Sc at 2.92 Å"}, "shortest_distances_of_other_pairs_Å": {"Sc–Sc": 3.8}, "lowest_mixture_of_other_formulas": [{"formula": "Sc3Cu4Si4", "space_group": "Immm", "share_of_atoms": 0.733, "formation_energy_eV_per_atom": -0.652, "structure_is_from": "the Materials Project"}, {"formula": "Cu4Si", "space_group": "P2_13", "share_of_atoms": 0.167, "formation_energy_eV_per_atom": -0.081, "structure_is_from": "our own calculations"}, {"formula": "Si", "share_of_atoms": 0.1}], "energy_above_that_mixture_meV_per_atom": -35}, "structure": {"cell": {"a": 3.802, "c": 10.028}, "sites": [["Sc", "2a", 0, 0, 0], ["Cu", "4d", 0, 0.5, 0.25], ["Si", "4e", 0, 0, 0.3864]], "relaxed_in": "r²SCAN", "before_relaxation": {"source": "a calculated one from the Materials Project", "space_group": "I4/mmm", "cell": {"a": 3.803, "c": 10.021}, "sites": [["Sc", "2a", 0, 0, 0], ["Cu", "4d", 0, 0.5, 0.25], ["Si", "4e", 0, 0, 0.3865]]}}, "notes_on_the_results": {"notes": ["The relaxed crystal is itself among the listed phases, one from the Materials Project, and the Materials Project or the COD lists a sample in its space group.", "No lower state came from starting with parallel spins."]}, "run_times": {"relaxation_and_ground_state": ["r²SCAN single point, 5 runs (5 atoms): from 4 s (512 k-points, light settings) to 20 s (1,200 k-points) on 4 vCPUs (Intel Xeon), summing to 52 s.", "r²SCAN relaxation (5 atoms, 512 k-points, 5 steps): 14 s on 4 vCPUs (AMD EPYC).", "r²SCAN single point with band energies (5 atoms, 600 k-points, bands at 284 k-points): 8 s on 4 vCPUs (Intel Xeon 6975P-C).", "Together these used 4.9 vCPU-minutes."]}}